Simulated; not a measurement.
{"step": "Ni(CH2CHCH2)(Cp)* → Ni(CH2CHCH2)* + (Cp)*", "covered_by": "Ni*, 18 in the cell, or 15.6 a nm²", "abbreviations": {"Cp": "cyclopentadienyl, C5H5"}, "face": "NiSi₂(111)", "about": "Part of a network of reactions for the thermal atomic layer deposition of NiSi2 on itself. The slab was cut from the crystal at rev-vdW-DF2's lattice (a = 5.437 Å), and is 10.9 Å thick, with its lowest 50% of atoms held and Si outermost. In rev-vdW-DF2 it had the lowest surface energy of 18 endings of 9 low-index faces that aren't polar, each in its smallest cell, at chemical potentials midway between those of the film's equilibria with its two neighbouring solids. In rev-vdW-DF2's tests of this slab with Cl, CO and an adatom, a finer k-mesh than the energies' moved an energy of adsorption by up to 0.02 eV (2.5%), a wider cell (where the site was the same) by 0.009 eV (1.1%), and more held layers by 0.01 eV (1.2%), where the percentages are of those energies' mean size.", "method": "Plane-wave PAW DFT in our DFT code. rev-vdW-DF2 made the structures and vibrations, from starts that learned potentials proposed, and r²SCAN+rVV10, optB88-vdW and RPBE are single points on those structures. optB88-vdW is close kin to rev-vdW-DF2, so their agreement shows little. RPBE has no dispersion, so it binds large fragments too weakly, to the slab and to each other. A star marks what is adsorbed. Energies are electronic, with no zero-point energy unless they say so. PET-MAD ran with D3 dispersion. The slab is Ni36Si72, with its lowest 54 atoms held, in a cell of 1.15 nm² by 30 Å, with a dipole correction. Its k-mesh is 2×2 shifted for structures and 3×3 shifted for energies, which are extrapolated from a Gaussian smearing of 0.2 eV. Each energy had a search for lower electronic states. rev-vdW-DF2's also tested for a magnet, and the other methods have spin only where it found one. But r²SCAN+rVV10, which favours magnets, was tried with spin on this layer in any case. In a bond or a structure the slab's atoms are marked (s) and the layer's (l), and z is from the slab's highest atom under the layer alone. Atoms count as bonded within 1.22 times the sum of their covalent radii plus 0.1 Å, and hollows of different stacking aren't told apart. Wavenumbers are with the slab held still, so by the reduced mass the stretch of a bond to one of its atoms is too low, by up to about half where that atom is much the lighter. The layer is held still too, so the stretch of a heavy atom's bond to one of its light atoms can be several times too low. The layer serves as the surface. Its atoms stay near their places in the lowest arrangement found in which all touch the slab, and none of the slab's moves by over about 1.8 Å. Each energy is taken against that layer alone. Whatever the equation names is added to the whole layer. Whether such a layer would form, or last at a process's temperature, isn't tested here. Each reactant and product is at its lowest found, in a cell of its own with the whole layer. But Ni(CH2CHCH2)(Cp)* was sought by landing the free molecule, so a lower form may lie behind a barrier. A path may pass through such a form, and the values still count from the given one.", "the_layer_alone_in_rev-vdW-DF2": {"copies_by_their_bonds": {"Ni to 3 Ni and 4 Si": 9, "Ni to 1 Ni and 3 Si": 9}, "contacts_of_bonding_length_between_copies": {"Ni–Ni": 27}, "it_rebuilds_the_face": "It moves atoms of the slab by up to about 1.4 Å."}, "search": "The learned potential PET-MAD began 32 scans, and refined the lowest. DFT tried 2 of its lowest paths, and a lower one may exist. Moves between sites are taken to be faster than the step.", "known_errors": ["Against 15 barriers of small molecules on Ru, Rh, Ir and NiAl, derived from measurements (three are those of functionals that match molecular beams, one of them RPBE), the mean absolute error was 0.41 eV (46% of the mean size) in rev-vdW-DF2, 0.50 (55%) in r²SCAN+rVV10, 0.35 (39%) in optB88-vdW and 0.16 (18%) in RPBE. On average rev-vdW-DF2 put the 7 from the gas 0.56 eV (77%) too low, the 5 splittings on the surface 0.29 eV (31%) too low and the 3 recombinations 0.28 eV (22%) too high. In rev-vdW-DF2, 29 differences between them of over 0.2 eV (0.87 on average) were 58% off, and 86% had the right sign. So rev-vdW-DF2 missed our pass mark (0.2 eV and 25%, with differences under 50% off and 85% right in sign). RPBE met it. Trends between faces are barely tested. No measured case had a halogen, a precursor or a large ligand, or was on Mo or a silicide.", "In all 26 whole reactions that were checked against tabulated enthalpies (of metal halides, carbonyls and RuO₄), all four methods put the way from the gaseous precursor to the film too far uphill, by a mean 1.6 to 1.9 eV a molecule (47% to 57% of the mean size). Their spread doesn't show this error, and how it's shared among the steps is unknown.", "That check is of clean faces. Among spectators only two values were checked, water's binding among O on Ru and CO's barrier to burning among O on Rh (with 0.44 of a layer, against the measured 0.5), and the mean absolute error was 0.18 eV (20% of the mean size) in rev-vdW-DF2, 0.33 (37%) in r²SCAN+rVV10, 0.18 (21%) in optB88-vdW and 0.27 (30%) in RPBE. These are too few for a pass.", "A lower arrangement may exist. A fragment that is no step's reactant has seldom had such a start.", "Of 161 random states and tops on covered faces, a search twice as long from another seed found one lower by over 0.1 eV for 29 (18%), by 1.12 eV at most, and only a higher one for 25. It found one for 1 of the 2 that had none.", "In 14 random cases with no spin in the narrower cells, VASP's r²SCAN+rVV10 gave the saddles' heights over their two ends within 0.008 eV of this program's on average (1.0% of their mean size), and 0.04 eV at worst."], "outcome": "The top is a saddle that was converged on DFT's forces, with a negative curvature along its mode. DFT relaxations from its two sides gave the structures before and after it. Those could stop at 0.05 eV/Å, so either may be a shelf and no true minimum.", "top_above_the_reactants_eV": {"covered": {"rev-vdW-DF2": 0.16, "r²SCAN+rVV10": 0.25, "optB88-vdW": 0.06, "RPBE": -0.04, "range": "0.29 eV, 227% of their mean size (0.19 eV without RPBE)"}, "clean": {"rev-vdW-DF2": 0.43, "r²SCAN+rVV10": 0.59, "optB88-vdW": 0.4, "RPBE": 0.46}}, "top_above_the_free_molecule_eV": {"covered": {"rev-vdW-DF2": -2.31, "r²SCAN+rVV10": -2.57, "optB88-vdW": -2.24, "RPBE": -0.38, "range": "2.19 eV, 117% of their mean size (0.33 eV without RPBE)", "signs": "agree"}, "clean": {"rev-vdW-DF2": -1.28, "r²SCAN+rVV10": -1.35, "optB88-vdW": -1.44, "RPBE": 0.01}}, "rise_of_the_top_from_the_clean_face_eV": {"rev-vdW-DF2": -1.02, "r²SCAN+rVV10": -1.22, "optB88-vdW": -0.79, "RPBE": -0.39, "range": "0.83 eV, 97% of their mean size (0.43 eV without RPBE)", "signs": "agree"}, "rates": {"about": "By transition-state theory, at kT/h over the highest in free energy of the top and the two sides, with no tunnelling, diffusion or count of equivalent paths. Where two fragments meet, a constant is per site, and is to be multiplied by both coverages. The adsorbate's atoms vibrate harmonically on a rigid slab, with imaginary modes and those under 50 cm⁻¹ raised to that, which understates the entropy of what is loosely bound. They leave out the layer's own vibrations and the entropy of its arrangements. The products apart have no energy here, so no rise to them is counted.", "°C": [200, 300, 400], "forward": {"rev-vdW-DF2_zero_point_change_to_the_top_eV": 0.04, "rev-vdW-DF2_prefactor_over_the_top_at_300_°C_per_s": "2.0e+13", "log10_rate_constant_per_s": {"rev-vdW-DF2": [11.2, 11.6, 11.9], "r²SCAN+rVV10": [10.2, 10.8, 11.2], "optB88-vdW": [12.2, 12.4, 12.6], "RPBE": [13.0, 13.1, 13.1], "range": [2.8, 2.3, 1.9], "range_without_RPBE": [2.0, 1.6, 1.4]}}, "from_the_gas": {"about": "Of an ideal gas that is trapped at every collision, and then either leaves or takes this step, on 15 sites a nm².", "collisions_per_site_and_s_at_10_Pa": [6300.0, 5700.0, 5300.0], "log10_chance_per_collision": {"rev-vdW-DF2": [0.0, 0.0, 0.0], "r²SCAN+rVV10": [0.0, 0.0, 0.0], "optB88-vdW": [0.0, 0.0, 0.0], "RPBE": [-1.4, -1.9, -2.3], "range": [1.4, 1.9, 2.3], "range_without_RPBE": [0.0, 0.0, 0.0]}}}, "in_rev-vdW-DF2": {"apart": {"Ni(CH2CHCH2)(Cp)*": "Ni to 4 Ni and 1 Si; C to 1 Ni (×6); H to 1 Ni", "Ni(CH2CHCH2)*": "Ni to 4 Ni and 3 Si; C to 1 Ni"}, "along_the_path": {"before": {"eV_against_the_top_on_the_structures_mesh": -0.09, "parting_Ni1–C16_Å": 2.3, "bonded": "Ni to 4 Ni and 1 Si; C to 1 Ni (×7)"}, "top": {"eV_against_the_top_on_the_structures_mesh": 0.0, "parting_Ni1–C16_Å": 2.69, "bonded": "Ni to 4 Ni and 1 Si; C to 1 Ni (×5)"}, "after": {"eV_against_the_top_on_the_structures_mesh": -0.21, "parting_Ni1–C16_Å": 3.34, "bonded": "Ni to 4 Ni and 2 Si; C to 1 Ni (×6)"}}, "at_the_top": {"bonds_to_the_slab_Å": {"Ni1–Ni(l)": [2.41, 2.44, 2.46, 2.63], "Ni1–Si(s)": [2.49], "C7–Ni(l)": [2.0], "C10–Ni(l)": [2.2], "C12–Ni(l)": [2.12], "C16–Ni(l)": [2.11], "C18–Ni(l)": [2.15]}, "own_bonds_Å": {"Ni1–C2": 1.99, "Ni1–C5": 2.18, "C2–C5": 1.41, "C5–C7": 1.44, "C10–C12": 1.48, "C12–C14": 1.43, "C14–C16": 1.44, "C10–C18": 1.41, "C16–C18": 1.49}, "bader_charge_e": -0.42, "bader_charges_e": {"Ni1": 0.2, "C2": -0.15, "C5": -0.08, "C7": -0.13, "C10": -0.12, "C12": -0.15, "C14": -0.08, "C16": -0.17, "C18": -0.12}, "work_function_eV": {"the_layer_alone": 4.96, "with_it": 4.16}, "wavenumbers_cm-1": "85i 57 66 98 114 119 133 157 169 204 250 293 311 395 418 468 555 564 595 652 679 682 710 768 784 837 846 848 916 918 928 936 955 970 996 1020 1045 1176 1210 1215 1263 1287 1348 1359 1376 1424 1469 2979 2991 3004 3024 3043 3074 3087 3094 3102 3116", "structure_Å": "Ni1 0.00 0.00 1.78; C2 -0.53 -0.16 3.69; H3 -0.10 0.69 4.23; H4 -0.24 -1.15 4.06; C5 -1.77 0.00 3.05; H6 -2.19 1.01 2.98; C7 -2.62 -1.09 2.63; H8 -2.35 -2.08 2.99; H9 -3.69 -0.89 2.66; C10 4.53 1.34 2.51; H11 5.20 2.15 2.82; C12 4.94 -0.07 2.46; H13 5.87 -0.41 2.93; C14 3.74 -0.85 2.53; H15 3.71 -1.91 2.75; C16 2.59 0.02 2.51; H17 1.75 -0.23 3.17; C18 3.12 1.40 2.52; H19 2.53 2.25 2.88; Si(s) -0.03 -2.00 0.30; Ni(l) -0.08 0.10 -0.63; Ni(l) -2.04 -0.88 0.73; Ni(l) 2.01 -0.87 0.69; Ni(l) -0.09 2.32 0.53; Ni(l) 3.76 2.28 0.67; Ni(l) 5.56 -0.89 0.61"}}, "notes": ["Ni(CH2CHCH2)(Cp)* is bound differently on the clean face (Ni to 1 Si; C to 1 Si), so the two faces' values are of unlike states.", "On the clean face, the reactants are still whole on both sides of the saddle, so it only changes how they're bound.", "The two faces' tops are bound in unlike ways, so their difference includes a change of path.", "Where a top lies below the reactants or the products, the barrier is only the rise to the higher of those."], "run_times": ["a search for a fragment's layers with the learned potential PET-MAD (135 atoms): 3,081 s on 16 vCPUs (AMD EPYC).", "anneals by molecular dynamics, and relaxations with a learned potential, and not DFT (126 atoms): 50 s on one shared H100.", "relaxations with a learned potential, and not DFT (126 atoms): 1 s on one shared H100.", "rev-vdW-DF2 relaxation of a slab in our DFT code, 3 runs (126 atoms): 163 to 209 s each on 16 vCPUs (AMD EPYC, Intel Xeon).", "rev-vdW-DF2 single point on a slab in our DFT code, with a search for lower electronic states, 4 runs (126 to 145 atoms): 41 to 895 s each on 16 vCPUs (AMD EPYC, Intel Xeon).", "a search for a fragment's poses with the learned potential PET-MAD (145 atoms): 2,109 s on 16 vCPUs (Intel Xeon).", "a search for a step's saddles with the learned potential PET-MAD (145 atoms): 3,165 s on 16 vCPUs (AMD EPYC).", "rev-vdW-DF2 search for a saddle and its ends in our DFT code, with the learned potential PET-MAD choosing the steps, 3 runs (145 atoms): 640 to 1,138 s each on 16 vCPUs (AMD EPYC).", "r²SCAN+rVV10 single point on a slab in our DFT code, with a search for lower electronic states, 2 runs (126 to 145 atoms): 452 to 544 s each on 16 vCPUs (Intel Xeon).", "optB88-vdW single point on a slab in our DFT code, with a search for lower electronic states, 2 runs (126 to 145 atoms): 110 to 198 s each on 16 vCPUs (Intel Xeon).", "RPBE single point on a slab in our DFT code, with a search for lower electronic states, 2 runs (126 to 145 atoms): 60 to 153 s each on 16 vCPUs (AMD EPYC, Intel Xeon).", "r²SCAN+rVV10 single point on a slab in our DFT code, with a search for lower electronic states, 2 runs (126 to 145 atoms): 729 to 1,106 s each on 32 vCPUs (Intel Xeon).", "rev-vdW-DF2 force constants of an adsorbate by finite differences in our DFT code, 4 runs (145 atoms): 792 to 2,280 s each on 16 vCPUs (Intel Xeon)."]}